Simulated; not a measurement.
{"formula": "In2GaF5", "space_group": "C2/c", "property": "electronic permittivity and Born charges", "method": {"name": "HSE06 perturbation theory, with the ions held, on the structure from r²SCAN+rVV10", "program": "dft", "known_error": "In our tests of HSE06 on 19 crystals without moments, the electronic permittivity was typically 2% from the measured one, and at worst 35% too low."}, "notes": ["The indices and the reflectance, at normal incidence, hold well below the gap and above the vibrations, and the polarisability is by Clausius and Mossotti's relation. A single permittivity is a mean over directions, and the single index and the reflectance follow from the mean electronic permittivity. The principal indices are listed lowest first, and the birefringence is their spread.", "Tensors have x along a and y in the plane of a and b, and a Born tensor is that of the atom at its site's listed position, with a row for each direction of the field. An element's sites are numbered in the structure's order.", "The structure's stability wasn't tested in HSE06.", "The remaining notes are on the crystal's structure and ground state.", "The gap of a halide in r²SCAN+rVV10 is typically 25 to 35% too narrow, by our tests."], "caution": "Some of these results are doubtful; see the notes after them.", "structure": {"cell": {"a": 17.785, "b": 4.967, "c": 7.229, "beta": 123.61}, "sites": [["In", "8f", 0.1591, 0.5361, 0.5122], ["Ga", "4a", 0, 0, 0], ["F", "4e", 0, 0.8447, 0.25], ["F", "8f", 0.062, 0.3107, 0.1622], ["F", "8f", 0.111, 0.1574, 0.6039]], "relaxed_in": "r²SCAN+rVV10", "starting_structure": "a calculated one from the Alexandria database"}, "values": {"electronic_permittivity": 3.75, "refractive_index": 1.94, "principal_refractive_indices": [1.828, 1.89, 2.08], "birefringence": 0.252, "reflectance_below_the_gap": 0.102, "electronic_polarisability_Å3_per_formula_unit": 15.2, "electronic_permittivity_tensor": [[3.64, 0, -0.45], [0, 3.57, 0], [-0.45, 0, 4.03]], "born_charges_e": [{"site": "In", "mean": 1.88, "tensor": [[1.91, 0.41, -0.11], [0.27, 1.75, 0.01], [-0.04, -0.02, 1.97]]}, {"site": "Ga", "mean": 3.6, "tensor": [[3.78, 0.36, 0.45], [-0.12, 3.64, -0.2], [0.25, 0.09, 3.39]]}, {"site": "F1", "mean": -1.43, "tensor": [[-1.44, 0, 0.02], [0, -1.1, 0], [0.09, 0, -1.74]]}, {"site": "F2", "mean": -1.5, "tensor": [[-1.48, -0.42, -0.05], [-0.38, -1.33, -0.57], [-0.04, -0.71, -1.7]]}, {"site": "F3", "mean": -1.46, "tensor": [[-1.6, -0.67, -0.08], [-0.65, -1.68, -0.16], [-0.08, -0.06, -1.1]]}]}, "ground_state": {"method": "r²SCAN+rVV10", "program": "dft", "energy_above_hull_meV_per_atom": 35, "magnetic_order": "none"}, "notes_on_the_results": {"notes": ["Those differ slightly, which adds to the error of any difference between the runs, and can by itself fail a check.", "The field's k-mesh was a little too coarse. So HSE06's response is corrected by two thirds of the change that r²SCAN shows from that mesh to a converged one, since HSE06's electronic permittivity changed by about that share in our tests. Uncorrected, the mean electronic permittivity is 3.69.", "Light that passes straight through the layers has indices of 1.890 and 2.080, which differ by 0.190.", "The remaining notes are on the crystal's structure and ground state.", "The crystal's relaxation moved far from the starting structure."]}, "run_times": {"this_property": ["HSE06 single point (16 atoms, 16 k-points): 14 s on 16 vCPUs (AMD EPYC).", "HSE06 DFPT permittivity and Born charges with their ground state (16 atoms, 16 k-points): 5.9 min on 16 vCPUs (AMD EPYC).", "r²SCAN DFPT permittivity and Born charges with their ground state (16 atoms, 16 k-points): 46 s on 16 vCPUs (AMD EPYC).", "r²SCAN DFPT permittivity and Born charges with their ground state (16 atoms, 72 k-points, further k-points of its own for the field's response): 32 s on 16 vCPUs (AMD EPYC).", "Together these used 2.0 vCPU-hours."]}}